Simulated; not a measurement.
{"property": "binding of a point defect to a dislocation", "host": "SiC", "host_structure": "zinc-blende", "dislocation": "30° Shockley partial", "burgers_vector": "1/6⟨112⟩, 1.78 Å long", "line": "⟨110⟩", "glide_plane": "{111}", "core": "C core", "form": "glide set, with its core atoms paired along the line", "defect": "V in place of Si", "series": ["Substitutes for Si, and its vacancy, at the 30° Shockley partial (C core) in 3C-SiC, by defect", "V in place of Si at the dislocations of 3C-SiC, by dislocation"], "definition": "The defect's energy in the perfect crystal less that at its best place found at the core, each over the same cell without it, so that a positive value means attraction. The defect is defined by the atoms added and removed, and may take any shape. The main value has the Fermi level at the middle of each method's own gap, and on each side the charge that HSE06 makes stable there, among those found. The cores' own bands keep their filling.", "cell": "A periodic cell of 576 atoms, 12.3 Å long along the line, has two straight dislocations of opposite sign, joined by a ribbon of intrinsic stacking fault. Each lies 15 Å from the nearest other, and the cell was strained to cancel its mean stress, except along the line. The two cores are chemically unlike. One dislocation takes the defect.", "method": "Plane-wave PAW DFT in our DFT code, at 0 K, with no vibrations or spin–orbit coupling. Every run has a cutoff of 330 eV (the middle of its fade, and below the program's default for many elements) and Gaussian smearing of 0.01 eV. r²SCAN relaxed the structures, at its own lattice. The values in HSE06 and a dielectric-dependent r²SCAN hybrid (15.3% exact exchange, which is 1/ε∞ in r²SCAN) are single points on those. Each supercell's energy follows our DFT code's search for lower electronic states, magnetic ones included. The reference is a perfect supercell of 576 atoms with the same length along the line. Forces are under 0.02 eV/Å, at the k-point (¼, ¼, ¼). Charged cells have Kumagai and Oba's correction, with r²SCAN's static permittivity (a mean of 9.8), and the two cells are aligned by the potential at the atoms farthest from the cores. A charge counts only where our own test finds its carriers bound to the defect, and not spread through the cell or along a core. A carrier that only a hybrid's own relaxation would trap is missed.", "search": "At the core the learned potential PET-OMat made 67 relaxations, from unlike sites and from random leaps. At each charge of the main search another learned potential relaxed 47 starts. DFT relaxed 13 structures: the lowest of those and some sites picked for their strain or bonding, and at other charges its own lowest. The perfect crystal was searched likewise, with 3 in DFT.", "known_errors": "This kind of calculation missed its small check against measurements. In Si, r²SCAN binds neutral O 44% and neutral B 90% more strongly than measured, and neutral Au 53% more weakly, though measurements average over sites. A weaker check of sites, mostly against images of nitride alloys, passed with 9 of 10: in eight cases in GaN, AlN and diamond (four from one experiment) r²SCAN puts the solute on the observed side of the core, as its size alone would, and in GaN it picks the dislocation that gathers more Al, but not the one that gathers more Mg. Binding energies in other hosts, and the charge levels, are unchecked. In 15 repeats, a cell with 1.8 times the atoms changed r²SCAN's binding by 0.025 eV (3%) on average, and by up to 0.08 eV (20%) for a charged dopant in GaAs. In 5, a longer line changed it by 0.016 eV (1%) on average. In 29 random cases, two searches from different seeds, one twice as wide and neither with exchanges of atoms, gave main values within 0.05 eV in 25. For a vacancy and an interstitial in SiC they differed by 0.6 and 0.7 eV (19 and 66%). In 6 cases the energy at some charge differed by over 0.1 eV, so the other charges and the levels are less sure. On 67 bindings in 14 semiconductors, r²SCAN in VASP differed by 0.024 eV (2%) on average, and at most by 0.18 eV (43%), for Cu in InP. That leaves out five in which VASP ended in another spin state, and those in which it gave no value. In 58 tests of r²SCAN, PBEsol and RPBE on small cells, these settings gave forces within 0.5% of those at 600 eV with the default cores.", "charge": {"at_the_core": 0, "in_the_perfect_crystal": 1}, "binding_energy_eV": {"r²SCAN": 0.57, "HSE06": 0.72, "dielectric-dependent r²SCAN hybrid": 0.79}, "agreement": "All find attraction. They span 0.22 eV, or 32% of their mean size.", "by_charge": {"+1": {"r²SCAN at the core": "4 C at 1.87–2.03 Å, 0.0 μB", "r²SCAN in the perfect crystal": "4 C at 1.92 Å, 0.0 μB", "binding_eV": {"r²SCAN": 0.43, "HSE06": 0.4}}, "0": {"r²SCAN at the core": "4 C at 1.99–2.04 Å, 1.0 μB", "r²SCAN in the perfect crystal": "4 C at 1.97 Å, 1.0 μB", "binding_eV": {"r²SCAN": 0.78, "HSE06": 0.77}}, "−1": {"r²SCAN at the core": "4 C at 2.02–2.09 Å, 2.0 μB", "r²SCAN in the perfect crystal": "4 C at 2.01–2.02 Å, 2.0 μB, and metastable, as freeing carriers to a band gains 0.12 eV"}}, "charge_levels": {"about": "Transitions between the charges that count, in eV above the perfect crystal's valence edge, so with no shallow, hydrogen-like ones. HSE06 has only the charges that r²SCAN makes stable in or near its gap, at the core or in the crystal. The core's are given only within the window in which the clean core stays neutral, as judged by the clean array's bands and by opening a bond to trap two carriers.", "r²SCAN": {"crystal's_gap": 1.72, "in_the_perfect_crystal": {"+1/0": 1.07}, "window": [0.49, 1.72], "at_the_core": {"+1/0": 0.72}, "binding_eV_with_the_Fermi_level_at_the_window's_ends": [0.43, 0.79]}, "HSE06": {"crystal's_gap": 2.23, "in_the_perfect_crystal": {"+1/0": 1.16, "0/−1": 2.08}, "window": [0.53, 2.23], "at_the_core": {"+1/0": 0.79, "0/−1": 1.93}, "binding_eV_with_the_Fermi_level_at_the_window's_ends": [0.4, 0.92]}}, "by_place": {"about": "r²SCAN's binding at each unlike place that it relaxed, with the charge 0 there and in the perfect crystal.", "columns": ["x from the core's middle (Å)", "y", "the clean site's volume (% over the crystal's)", "nearest atoms", "binding (eV)"], "rows": [[1.4, 0.3, 10.7, "4 C at 1.99–2.04 Å", 0.78], [-1.7, 0.2, 10.6, "4 C at 2.00–2.02 Å", 0.75], [0.2, 2.7, 4.5, "4 C at 1.92–2.07 Å", 0.57], [0.3, 2.7, 6.4, "4 C at 1.93–2.07 Å", 0.54], [1.5, 0.3, -0.3, "4 C at 1.91–2.01 Å", 0.22], [-6.4, -7.3, 0.1, "4 C at 1.96–1.97 Å", 0.0, "between the dislocations"], [0.7, -4.9, -3.4, "4 C at 1.90–1.96 Å", -0.1]]}, "structures_in_r²SCAN": {"about": "Of the main states. Atoms are given in Å from the guest, with z along the line, and at the core y normal to {111}. The crystal's nearest neighbours are 1.89 Å apart. A Löwdin charge depends on its basis, and suits only a comparison of the two places.", "clean_core": {"period_ang": 6.16, "in_6.16_ang_of_line": {"rings_of_3_4_5_or_7_atoms": {"5": 3}, "atoms_without_their_four_usual_neighbours": {"C bonded to 1 C and 3 Si": 2}}, "shortest_and_longest_bonds_ang": {"Si–C": [1.81, 1.98], "C–C": [1.74, 1.74]}, "least_and_greatest_bond_angle_deg": [89, 128]}, "at_the_core": {"ang_from_the_core's_middle": 1.4, "side": "level with its middle", "clean_site's_Voronoi_volume_percent_over_the_crystal's": 10.7, "clean_site's_neighbours": {"C": 4}, "electron's_potential_energy_at_the_clean_site_over_the_far_atoms'_eV": -0.25, "nearest_atoms": "4 C at 1.99–2.04 Å", "ang_off_its_site": 0.05, "host_atoms_that_moved_over_0.3_bonds": 0, "Lowdin_charge_e": 1.13, "moment_added_to_the_cell_muB": 1.0, "guest's_Hirshfeld_moment_muB": 0.93, "atoms": ["V 0.00 0.00 0.00", "C 1.08 -0.71 1.51", "C -0.16 1.93 -0.44", "C 0.95 -0.63 -1.65", "C -1.57 -0.80 1.02", "Si -1.11 2.48 1.06", "Si 0.09 -0.03 2.94", "Si -1.55 -2.57 0.34", "Si 1.65 2.52 -0.34", "Si 2.76 0.01 1.39", "Si 1.06 -2.50 -1.48", "Si 2.71 0.03 -1.68", "C -1.55 -0.80 2.69", "Si -3.17 0.01 0.60", "Si 1.09 -2.57 1.61", "C -0.12 1.85 2.66", "Si 0.11 0.00 -3.24"]}, "in_the_perfect_crystal": {"nearest_atoms": "4 C at 1.92 Å", "ang_off_its_site": 0.0, "host_atoms_that_moved_over_0.3_bonds": 0, "Lowdin_charge_e": 1.18, "moment_added_to_the_cell_muB": 0.0, "charge_correction_eV": 0.11, "atoms": ["V 0.00 0.00 0.00", "C 0.00 1.92 0.00", "C -1.81 -0.64 0.00", "C 0.91 -0.64 1.57", "C 0.91 -0.64 -1.57", "Si -0.02 0.01 3.10", "Si -0.02 0.01 -3.10", "Si 0.89 -2.55 1.54", "Si 2.70 0.01 -1.54", "Si 2.70 0.01 1.54", "Si 0.89 -2.55 -1.54", "Si -2.68 0.01 1.56", "Si -0.90 2.53 1.56", "Si -0.90 2.53 -1.56", "Si -1.78 -2.55 0.00", "Si -2.68 0.01 -1.56", "Si 1.81 2.53 0.00"]}}, "run_times": ["r²SCAN relaxation of the host alone in the dipole's cell, with a search for lower electronic states, in our DFT code (576 atoms): 290 s on 16 vCPUs (AMD EPYC).", "a search of a defect's sites and shapes, with the learned potential PET-OMat, 2 runs (576 atoms): 191 to 209 s each on 16 vCPUs (AMD EPYC).", "r²SCAN relaxation of the defect in the dipole's cell, with a search for lower electronic states, in our DFT code, 13 runs (576 atoms): 30 to 50 s each on one H100.", "relaxations with a learned potential, and not DFT, 6 runs (576 atoms): 3 to 10 s each on one shared H100.", "HSE06 single point of the defect in the dipole's cell, with a search for lower electronic states, in our DFT code, 3 runs (576 atoms): 45 to 89 s each on one H100.", "HSE06 single point of the host alone in the dipole's cell, with a search for lower electronic states, in our DFT code (576 atoms): 27 s on one H200.", "r²SCAN relaxation of carriers that the clean core traps, in the dipole's cell, with a search for lower electronic states, in our DFT code, 2 runs (576 atoms): 24 to 25 s each on one H100.", "HSE06 single point of carriers that the clean core traps, in the dipole's cell, with a search for lower electronic states, in our DFT code (576 atoms): 36 s on one H100.", "dielectric-dependent r²SCAN hybrid single point of the defect in the dipole's cell, with a search for lower electronic states, in our DFT code (576 atoms): 79 s on one H100.", "dielectric-dependent r²SCAN hybrid single point of the host alone in the dipole's cell, with a search for lower electronic states, in our DFT code (576 atoms): 38 s on one H200.", "r²SCAN relaxation of the host alone in the perfect supercell, with a search for lower electronic states, in our DFT code (576 atoms): 245 s on 16 vCPUs (AMD EPYC).", "r²SCAN relaxation of the defect in the perfect supercell, with a search for lower electronic states, in our DFT code, 3 runs (576 atoms): 24 to 45 s each on one H100.", "HSE06 single point of the defect in the perfect supercell, with a search for lower electronic states, in our DFT code, 3 runs (576 atoms): 36 to 106 s each on one H100.", "HSE06 single point of the host alone in the perfect supercell, with a search for lower electronic states, in our DFT code (576 atoms): 29 s on one H200.", "dielectric-dependent r²SCAN hybrid single point of the defect in the perfect supercell, with a search for lower electronic states, in our DFT code (576 atoms): 45 s on one H100.", "dielectric-dependent r²SCAN hybrid single point of the host alone in the perfect supercell, with a search for lower electronic states, in our DFT code (576 atoms): 36 s on one H200."]}